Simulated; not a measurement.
{"formula": "K3Mg2NiF9", "space_group": "P-3m1", "property": "magnetic ordering temperature, exchange couplings and magnons", "method": {"name": "r²SCAN+U (U = 2.4 eV on Ni) fit to collinear orders' energies, with a classical Monte Carlo", "program": "The DFT code and UppASD 6.0.2", "known_error": "On oxides and fluorides with a U it was mostly too low, and came within a quarter of the measured ordering temperature for 7 of 9 in our first test but only 1 of 11 in a second, where it gave 0.1 to 2 times the measured one, and it was far too high for a ferromagnetic iodide."}, "notes": ["These values belong to the calculated collinear order, which may well not be the real one, and another order would have others.", "The couplings are from the energies of collinear orders, with the relaxed crystal held. 6 runs were made, in cells of up to 30 atoms. The k-meshes have 24 to 36 points.", "They are fitted to E = −Σ J e·e over pairs of unit vectors, so a positive J favours parallel spins. There are 3 couplings, out to 8.9 Å, which take in those of longer bonds. They have as many terms as there are energies, so nothing tests the fit.", "The model leaves out anisotropy, which can hold a collinear order against a small gain.", "The Curie–Weiss temperature is much rougher than an ordering temperature, and can have the wrong sign where couplings compete.", "A coupling's neighbours are the number of such pairs that an atom of its first site has, on average.", "With the same couplings, quantum spins S would have mean-field and Curie–Weiss temperatures (S + 1)/S times as large as these classical ones.", "With a U the couplings and magnons may still be too strong. Classical spins order too low, which can hide that in the temperature.", "The remaining notes are on the crystal's structure and ground state.", "In our tests on five chlorides and bromides, the gap in r²SCAN with a U was up to 1.5 eV too narrow. We have tested no fluoride, whose gap may be several eV too narrow.", "r²SCAN+U can choose the wrong magnetic order, or give one to a crystal that really has none."], "caution": "Some of these results are doubtful; see the notes after them.", "values": {"neel_temperature_K": null, "mean_field_temperature_K": null, "curie_weiss_temperature_K": -2.3, "model_keeps_the_order": false, "magnon_bandwidth_meV": null, "mean_spins_with_what_they_induce_μB": {"Ni": 2.0}, "chief_couplings": [{"pair": "Ni–Ni", "distance_Å": 5.64, "neighbours": 6, "spins": "67% opposed", "J_meV": -0.1}, {"pair": "Ni–Ni", "distance_Å": 6.91, "neighbours": 2, "spins": "opposed", "J_meV": 0.0}, {"pair": "Ni–Ni", "distance_Å": 8.92, "neighbours": 12, "spins": "33% opposed", "J_meV": 0.0}]}, "structure": {"cell": {"a": 5.643, "c": 6.913}, "sites": [["K", "1a", 0, 0, 0], ["K", "2d", "1/3", "2/3", 0.3365], ["Mg", "2d", "1/3", "2/3", 0.8361], ["Ni", "1b", 0, 0, 0.5], ["F", "3e", 0.5, 0, 0], ["F", "6i", 0.1679, 0.8321, 0.6685]], "relaxed_in": "r²SCAN+U (U = 2.4 eV on Ni)", "starting_structure": "a calculated one from the Alexandria database"}, "ground_state": {"method": "r²SCAN+U", "program": "dft", "energy_above_hull_meV_per_atom": 2, "magnetic_order": "antiferromagnetic", "kind_of_order_is_decided_in_this_method": false}, "notes_on_the_results": {"notes": ["All of one atom's couplings add up to: Ni +0.20 meV. In such a sum each counts as positive where it favours this order. In the model, parallel spins lie 0.39 meV per spin above this order, with the structure held.", "Cooled in UppASD, the model ends in a spiral or canted state, 0.05 meV per spin below this order. That gain is 33.3% of the cooled state's energy. In that state the Ni–Ni pairs at 5.64 Å that are parallel in this order have a mean cosine of −0.50, and the Ni–Ni pairs at 5.64 Å that are opposed in this order have a mean cosine of −0.50.", "In a classical Monte Carlo (UppASD) the cooled state orders at 0.35 K, against 1.1 K in mean field. Since that state isn't the collinear order that was calculated, neither of its temperatures is given as a value. In one direction its order has next to no stiffness, since its layers or chains are hardly coupled or since couplings cancel, and a lone layer or chain of such spins never quite orders. So the Monte Carlo's figure is only an estimate: the temperature at which the order spreads across the finite sample that was simulated, or across one of its layers. Whether and where the real crystal orders would depend on its anisotropy and on quantum fluctuations, which are left out.", "The remaining notes are on the crystal's structure and ground state.", "The magnetic order is undecided, since the lowest states are too close to rank with confidence.", "The gap depends on the order: in r²SCAN+U and on the same k-points, another state, with a net moment of 2.0 μB per formula unit, has a gap that is 0.06 eV narrower."]}, "run_times": {"this_property": ["r²SCAN+U single point, 4 runs (30 atoms, spin-polarised): from 7 s to 15 s (both of those: 36 k-points) on 16 vCPUs, summing to 42 s.", "r²SCAN+U single point, 2 runs (30 atoms, 36 k-points, spin-polarised): 30 to 32 s each on 4 vCPUs (Intel Xeon).", "UppASD, classical Heisenberg Monte Carlo temperature scan with the model's ground state (2 spins and 20 couplings per cell, supercells of some thousands of spins): 78 s on 16 vCPUs (AMD EPYC).", "Together these used 36 vCPU-minutes."]}}